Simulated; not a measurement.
{"material": "amorphous SiO₂/largely crystalline HfO₂ with an oxide layer of 50% Ba and 50% Te", "family": "dipole layers between amorphous silica and largely crystalline hafnia", "design": {"dopant": "Te", "codopant": "Ba", "share": 50}, "added_cations_1e14_per_cm2": {"Ba": 3.63, "Te": 3.63}, "method": "Learned potentials made this structure. NEP89 quenched the two films, and PET-MAD relaxed them, and then, with every mass set to 25 u, melted the middle of the stack at 5000 K, held it at 3200 K for 4.5 ps, cooled it to 1400 K in 9 ps and then to 100 K, and relaxed it. r²SCAN at 500 eV (PAW, Γ point, dipole correction) then relaxed it for up to 12 steps, towards 0.12 eV/Å. Atoms tagged 0 stayed where the potentials put them, and those tagged 2 moved as one body. The undoped stacks' and crystalline oxides' values were calculated beforehand in the DFT code, with the same PAW files. A threshold shift is the vacuum step of a blank, which is the same stack with a layer of HfO₂, less this stack's.", "check_against_measurements": "This method missed its check: for six elements, differences between mean shifts were 0.32 V off, where 0.25 was allowed and predicting no change gives 0.44. That supports a large change's direction, and not its size. The other quantities are unchecked. No measured shift was compared for Ba. No measured shift was compared for Te.", "limits": "There is no silicon channel, gate metal or fixed charge, and the layer was put at the interface by hand. The potentials have no explicit long-range electrostatics. PET-MAD's energies favour large dipoles more than r²SCAN's do, so it probably exaggerates differences between layers. The slab's free faces can set its gap. The melt's height is fixed by an assumed volume for each oxide, which the added thickness mostly repeats.", "note": "This is one small glass. Its step scatters from glass to glass by 0.6 to 1.2 V, depending on the layer, so only the mean of many is a prediction. A state's shares are as the DFT code divides it among the atoms, and another division would give other shares.", "zero_of_the_shifts": "The blank only adds HfO₂ to HfO₂, which should shift nothing, yet its vacuum step lies 0.26 ± 0.05 V from that of the stack with no layer, for an unknown cause. So the zero of these shifts is unsure by about that much, and those from the blank were mostly more negative than the measured ones.", "threshold_shift_of_all_cells_V": {"mean": -1.042, "standard_error": 0.08, "cells": 127, "mean_from_the_stack_with_no_layer": -0.766}, "r2SCAN": {"vacuum_step_hafnia_less_silica_eV": 1.42, "slab_gap_eV": 2.109, "highest_filled_state_shares": {"Si": 0.0, "O": 0.93, "Hf": 0.05, "Te": 0.01, "Ba": 0.0}, "lowest_empty_state_shares": {"Si": 0.04, "O": 0.45, "Hf": 0.0, "Te": 0.48, "Ba": 0.03}, "threshold_shift_V": -3.725, "largest_force_left_eV_per_angstrom": 0.073, "dopants": {"Ba": {"effective_coordination_number": 7.03, "oxygen_bond_angstrom": 2.765, "share_of_its_oxygens_on_Si": 0.46, "share_of_its_oxygens_on_Hf": 0.42}, "Te": {"effective_coordination_number": 3.38, "oxygen_bond_angstrom": 1.929, "share_of_its_oxygens_on_Si": 0.21, "share_of_its_oxygens_on_Hf": 0.57}}, "Si_O_Si_bridges": 44, "oxygens_on_one_Si": 8, "O_O_bonds": 0}, "structure_from_the_learned_potentials": {"cell_angstrom": [10.5, 10.5, 30.0], "elements": "Si O Si Si Si O O Si O O Si O O O O O Si O Si O O O O Si O Si Si O O O O Si O O O Si Si Si O O O Si Si Si Si O Si O O O O O O Si O O Si O O O O O O O O O Si O O Si O O Hf Hf O O O O Hf O Hf O O O O O O O Hf O O O O Hf Hf O O O Hf Hf O O Hf Hf O O O Hf O O O O O O O Hf Hf O Hf O O O O O O O O Hf O Hf O Hf Hf O O Hf O Hf O Hf O Hf Hf O O O O Te O Ba O Te Te O Ba O Ba Te O O O O O Ba", "tags": "00010100000110000111010101100011010000111011011010101100001101001110101121222121112211121121222212212221221122112221221111221112121121122122111111111111111111111111", "positions_angstrom": [[4.517, 4.554, 6.314], [3.075, 4.313, 7.008], [4.161, 9.939, 6.331], [4.448, 1.621, 11.616], [8.043, 7.101, 6.397], [3.807, 3.704, 13.469], [4.951, 3.144, 5.658], [3.866, 0.668, 8.812], [1.1, 3.578, 8.674], [8.564, 9.489, 8.763], [5.426, 1.963, 6.675], [3.042, 1.437, 12.458], [9.468, 0.489, 10.711], [9.339, 2.092, 8.402], [1.422, 2.11, 6.567], [8.844, 5.83, 5.8], [1.598, 0.598, 7.148], [6.992, 2.077, 14.745], [4.155, 4.308, 12.007], [4.197, 0.554, 10.389], [9.036, 8.365, 6.459], [5.346, 5.373, 12.166], [6.899, 2.22, 7.24], [9.612, 1.874, 11.577], [2.257, 0.732, 8.626], [5.409, 6.745, 11.29], [8.585, 9.638, 10.387], [7.51, 6.721, 7.895], [4.508, 1.939, 8.029], [8.569, 0.456, 6.506], [9.465, 9.834, 16.643], [6.45, 9.286, 12.426], [5.689, 4.797, 7.421], [2.443, 6.628, 13.387], [2.621, 10.382, 6.112], [6.006, 6.187, 8.193], [9.541, 4.578, 6.516], [8.461, 1.982, 7.021], [2.577, 9.214, 14.002], [5.812, 6.284, 9.796], [0.34, 8.167, 13.44], [9.264, 9.726, 7.295], [2.54, 6.557, 11.776], [1.733, 7.813, 14.297], [1.624, 3.633, 7.121], [4.184, 2.858, 16.967], [7.117, 1.323, 13.386], [5.227, 0.574, 5.86], [6.452, 7.677, 12.097], [0.638, 4.596, 6.257], [1.158, 7.191, 11.195], [5.017, 7.252, 7.473], [7.412, 10.171, 13.433], [4.158, 9.416, 14.561], [9.304, 4.631, 8.15], [4.519, 5.859, 5.323], [5.155, 7.275, 5.846], [0.322, 10.137, 7.34], [3.87, 7.383, 11.251], [5.805, 1.395, 12.395], [6.736, 7.377, 5.462], [0.428, 1.594, 12.476], [4.384, 8.617, 5.425], [4.37, 9.854, 7.971], [9.431, 8.468, 11.181], [9.804, 3.205, 10.629], [10.209, 7.328, 12.127], [8.979, 3.137, 5.999], [1.738, 7.374, 15.817], [10.008, 3.449, 9.035], [2.819, 5.015, 11.37], [9.502, 6.009, 12.531], [3.671, 2.922, 23.157], [1.58, 6.558, 20.464], [8.914, 1.511, 22.671], [3.673, 1.549, 24.631], [1.924, 4.04, 22.854], [3.686, 7.74, 20.99], [0.172, 2.925, 23.152], [8.571, 2.844, 19.035], [5.429, 1.251, 20.554], [4.313, 0.283, 15.389], [5.419, 1.511, 22.671], [3.669, 6.809, 24.602], [2.342, 4.996, 19.461], [0.114, 7.979, 21.013], [7.103, 0.351, 20.143], [1.926, 9.296, 22.843], [3.457, 7.451, 17.075], [5.116, 5.059, 19.783], [7.171, 4.37, 24.675], [7.539, 6.124, 18.695], [3.668, 4.367, 24.677], [0.174, 8.179, 23.123], [5.419, 5.518, 24.24], [8.92, 4.036, 22.86], [7.06, 9.78, 10.946], [3.677, 9.605, 24.661], [8.924, 0.255, 24.248], [0.188, 9.372, 18.4], [5.419, 4.037, 22.865], [0.173, 4.37, 24.669], [7.174, 8.176, 23.127], [3.786, 3.74, 18.954], [0.17, 6.809, 24.594], [5.417, 6.764, 22.649], [3.62, 2.749, 20.931], [8.851, 6.874, 20.443], [5.428, 9.294, 22.846], [1.923, 6.769, 22.644], [6.765, 3.854, 17.29], [7.117, 2.736, 21.127], [7.168, 1.551, 24.632], [0.175, 9.607, 24.661], [0.173, 1.55, 24.622], [8.775, 1.48, 20.51], [3.675, 8.177, 23.124], [7.168, 6.81, 24.603], [7.003, 4.103, 19.507], [4.578, 0.391, 18.614], [10.356, 5.543, 20.194], [9.374, 5.711, 16.522], [8.915, 6.766, 22.645], [7.178, 9.606, 24.666], [7.36, 5.481, 20.936], [2.354, 2.214, 18.677], [9.618, 0.164, 19.294], [1.923, 5.518, 24.233], [9.402, 7.809, 18.572], [7.168, 2.923, 23.158], [0.234, 2.311, 20.949], [5.594, 6.854, 20.471], [8.921, 5.517, 24.235], [1.667, 10.168, 19.631], [7.156, 8.046, 20.974], [5.426, 0.255, 24.25], [1.927, 1.513, 22.669], [3.316, 0.944, 17.091], [8.924, 9.294, 22.843], [1.927, 0.255, 24.247], [3.762, 0.097, 20.988], [2.037, 1.418, 20.568], [3.504, 9.241, 19.478], [4.496, 3.106, 10.979], [4.125, 5.408, 17.201], [4.465, 8.083, 15.42], [6.677, 5.997, 15.829], [1.984, 2.825, 13.439], [1.947, 7.694, 18.805], [1.639, 9.96, 11.433], [1.214, 0.432, 17.003], [10.45, 0.59, 15.585], [8.077, 6.951, 17.048], [4.819, 7.76, 18.703], [0.202, 3.93, 18.158], [3.107, 9.382, 17.385], [8.484, 4.473, 14.424], [5.39, 4.404, 16.132], [8.312, 2.082, 12.509], [4.964, 9.471, 13.085], [5.577, 2.66, 19.162], [1.985, 2.01, 15.065], [9.632, 2.197, 16.055], [7.196, 1.143, 17.293]]}, "structure_after_r2SCAN": {"cell_angstrom": [10.5, 10.5, 30.0], "elements": "Si O Si Si Si O O Si O O Si O O O O O Si O Si O O O O Si O Si Si O O O O Si O O O Si Si Si O O O Si Si Si Si O Si O O O O O O Si O O Si O O O O O O O O O Si O O Si O O Hf Hf O O O O Hf O Hf O O O O O O O Hf O O O O Hf Hf O O O Hf Hf O O Hf Hf O O O Hf O O O O O O O Hf Hf O Hf O O O O O O O O Hf O Hf O Hf Hf O O Hf O Hf O Hf O Hf Hf O O O O Te O Ba O Te Te O Ba O Ba Te O O O O O Ba", "tags": "00010100000110000111010101100011010000111011011010101100001101001110101121222121112211121121222212212221221122112221221111221112121121122122111111111111111111111111", "positions_angstrom": [[4.517, 4.554, 6.314], [3.075, 4.313, 7.008], [4.161, 9.939, 6.331], [4.39, 1.699, 11.559], [8.043, 7.101, 6.397], [3.702, 3.767, 13.33], [4.951, 3.144, 5.658], [3.866, 0.668, 8.812], [1.1, 3.578, 8.674], [8.564, 9.489, 8.763], [5.426, 1.963, 6.675], [2.955, 1.534, 12.332], [9.43, 0.52, 10.68], [9.339, 2.092, 8.402], [1.422, 2.11, 6.567], [8.844, 5.83, 5.8], [1.598, 0.598, 7.148], [6.922, 2.189, 14.637], [4.085, 4.376, 11.886], [4.204, 0.576, 10.366], [9.036, 8.365, 6.459], [5.277, 5.429, 12.103], [6.899, 2.22, 7.24], [9.564, 1.905, 11.545], [2.257, 0.732, 8.626], [5.364, 6.804, 11.247], [8.539, 9.677, 10.374], [7.51, 6.721, 7.895], [4.508, 1.939, 8.029], [8.569, 0.456, 6.506], [9.2, 10.197, 16.504], [6.349, 9.375, 12.329], [5.689, 4.797, 7.421], [2.413, 6.741, 13.235], [2.621, 10.382, 6.112], [6.006, 6.187, 8.193], [9.541, 4.578, 6.516], [8.461, 1.982, 7.021], [2.465, 9.35, 13.809], [5.818, 6.284, 9.776], [0.282, 8.213, 13.274], [9.264, 9.726, 7.295], [2.499, 6.639, 11.632], [1.677, 7.92, 14.138], [1.624, 3.633, 7.121], [4.071, 3.173, 16.589], [7.039, 1.395, 13.314], [5.227, 0.574, 5.86], [6.385, 7.76, 12.037], [0.638, 4.596, 6.257], [1.117, 7.249, 11.032], [5.017, 7.252, 7.473], [7.3, 10.24, 13.352], [4.048, 9.609, 14.37], [9.304, 4.631, 8.15], [4.519, 5.859, 5.323], [5.155, 7.275, 5.846], [0.322, 10.137, 7.34], [3.84, 7.442, 11.097], [5.767, 1.523, 12.294], [6.736, 7.377, 5.462], [0.405, 1.654, 12.396], [4.384, 8.617, 5.425], [4.37, 9.854, 7.971], [9.36, 8.487, 11.103], [9.77, 3.239, 10.606], [10.176, 7.34, 11.989], [8.979, 3.137, 5.999], [1.644, 7.51, 15.649], [10.008, 3.449, 9.035], [2.774, 5.096, 11.222], [9.498, 5.996, 12.335], [3.514, 3.346, 22.815], [1.452, 6.944, 20.156], [8.757, 1.936, 22.329], [3.516, 1.974, 24.289], [1.767, 4.464, 22.512], [3.517, 8.121, 20.667], [0.015, 3.35, 22.81], [8.416, 3.178, 18.696], [5.264, 1.676, 20.243], [4.222, 0.527, 15.078], [5.262, 1.936, 22.329], [3.512, 7.234, 24.26], [2.235, 5.462, 19.011], [-0.021, 8.411, 20.593], [6.929, 0.762, 19.833], [1.769, 9.721, 22.501], [3.345, 7.723, 16.908], [4.978, 5.426, 19.419], [7.014, 4.795, 24.333], [7.456, 6.408, 18.297], [3.511, 4.792, 24.335], [0.017, 8.604, 22.781], [5.262, 5.942, 23.899], [8.763, 4.461, 22.518], [6.999, 9.848, 10.858], [3.52, 10.03, 24.319], [8.767, 0.68, 23.907], [0.033, 9.673, 18.261], [5.262, 4.462, 22.523], [0.016, 4.795, 24.328], [7.017, 8.601, 22.785], [3.649, 4.123, 18.565], [0.014, 7.234, 24.253], [5.26, 7.189, 22.307], [3.456, 3.167, 20.564], [8.698, 7.224, 20.104], [5.272, 9.719, 22.504], [1.766, 7.194, 22.303], [6.674, 4.112, 16.901], [6.952, 3.149, 20.782], [7.012, 1.976, 24.29], [0.018, 10.032, 24.319], [0.016, 1.975, 24.28], [8.621, 1.88, 20.215], [3.518, 8.602, 22.782], [7.012, 7.235, 24.261], [6.852, 4.463, 19.142], [4.433, 0.784, 18.317], [10.242, 5.91, 19.944], [9.316, 6.048, 16.182], [8.758, 7.191, 22.304], [7.021, 10.031, 24.324], [7.193, 5.862, 20.584], [2.205, 2.587, 18.304], [9.477, 0.466, 19.146], [1.766, 5.942, 23.892], [9.264, 8.083, 18.224], [7.012, 3.348, 22.816], [0.088, 2.734, 20.581], [5.455, 7.194, 20.19], [8.764, 5.942, 23.894], [1.571, 10.564, 19.319], [7.014, 8.417, 20.606], [5.269, 0.68, 23.908], [1.77, 1.938, 22.327], [3.15, 1.256, 16.781], [8.767, 9.719, 22.502], [1.77, 0.68, 23.905], [3.616, 0.506, 20.688], [1.888, 1.824, 20.238], [3.388, 9.637, 19.194], [4.43, 3.166, 10.864], [4.108, 5.713, 16.855], [4.371, 8.278, 15.201], [6.632, 6.25, 15.478], [1.899, 2.921, 13.319], [1.818, 8.109, 18.504], [1.568, 10.019, 11.398], [1.042, 0.591, 16.784], [10.265, 0.787, 15.406], [7.992, 7.255, 16.676], [4.706, 8.108, 18.436], [0.055, 4.289, 17.919], [3.081, 9.698, 17.061], [8.45, 4.523, 14.34], [5.311, 4.686, 15.767], [8.26, 2.111, 12.439], [4.832, 9.611, 12.861], [5.424, 3.045, 18.801], [1.944, 2.1, 14.919], [9.652, 2.508, 15.742], [6.943, 1.336, 17.141]]}, "run_times": ["melt and quench of 2 cells with the learned potential PET-MAD, 64 runs (164 atoms): 2,436 to 5,922 s each on 4 vCPUs (AMD EPYC, Intel Xeon).", "r²SCAN relaxation, 127 runs (164 atoms): 134 to 1,048 s each on 16 vCPUs (AMD EPYC, Intel Xeon).", "HSE06 single point, 4 runs (164 atoms): 400 to 877 s each on 16 vCPUs (AMD EPYC, Intel Xeon)."]}